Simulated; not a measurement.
{"formula": "Ba3BiI3", "space_group": "Pm-3m", "property": "orbital make-up of the electronic states", "method": {"name": "r²SCAN+rVV10, with Löwdin's projections of the states", "program": "our DFT code", "known_error": "In our tests on 61 crystals, our DFT code and VASP agreed within 0.05 eV on a centre and 1 point on a share nine times in ten, but another choice of orbitals often changes a share by 10 to 60% of itself, and typically moves a centre by 0.1 eV, or by 0.3 for an early metal's d and 0.7 for a metal's p."}, "notes": ["Our DFT code projects the states on free atoms' orbitals, made orthogonal by Löwdin's method, and our own script averages over energy, so counts and shares are approximate.", "A shell's centre is the mean energy of the middle 80% of its filled states, over all its element's atoms, and its marks are the means around their 10% and 90% points. Its count includes its share of the bonds, so a formally empty shell has one too.", "Energies are from the valence-band top, and states are counted down to −17 eV. A shell may have gaps between its marks, so its centre is a mean and needn't be a level. Weight in a distant band can pull a mark far out, and the centre too.", "The shares of the highest filled and the lowest empty state are means over any states that are degenerate with them. Those within 0.3 eV can differ, since a flatter band nearby can outweigh that state.", "The rest of the states lies in shells that aren't named, such as most elements' outer s, or in no orbital, as between the atoms. Most metals' empty p shells aren't projected on, so their neighbours' counts and shares take in part of that weight.", "The empty d shell of Ba is projected on for the shares, and not for the counts.", "The d shell of Ba is wide enough to take in part of the neighbours' states, so its weight in the filled states can be too high.", "These states are calculated without spin–orbit coupling, which would split Ba 5p, Bi 6p and I 5p, and could mix or swap the make-up of the band edges.", "The remaining notes are on the crystal's structure and ground state.", "The ground state's two gaps alone don't show whether spin–orbit coupling has inverted the bands.", "Without spin–orbit coupling, the gap in r²SCAN+rVV10 of a compound of Pb, Bi or Po can be far wider than the real one, as it is in PbTe and Bi₂Te₃.", "With spin–orbit coupling a gap in r²SCAN+rVV10 is usually too narrow, unless the bands are inverted, so it needn't be nearer the real one than the gap without."], "structure": {"cell": {"a": 7.013}, "sites": [["Ba", "3c", 0, 0.5, 0.5], ["Bi", "1b", 0.5, 0.5, 0.5], ["I", "3d", 0.5, 0, 0]], "relaxed_in": "r²SCAN+rVV10", "starting_structure": "a calculated one from the Alexandria database"}, "values": {"filled_shells": {"Ba 5p": {"electrons_per_atom": 6.0, "centre_eV": -14.0, "lower_mark_eV": -14.5, "upper_mark_eV": -13.4}, "Bi 6s": {"electrons_per_atom": 1.8, "centre_eV": -9.4, "lower_mark_eV": -10.0, "upper_mark_eV": -9.2}, "Bi 6p": {"electrons_per_atom": 5.0, "centre_eV": -0.89, "lower_mark_eV": -1.4, "upper_mark_eV": -0.4}, "I 5p": {"electrons_per_atom": 5.8, "centre_eV": -3.63, "lower_mark_eV": -4.1, "upper_mark_eV": -3.0}}, "shares_within_0.3_eV_of_the_valence_band_top_percent": {"Bi 6p": 80, "Ba 5d": 13, "I 5p": 2, "the rest": 6}, "shares_within_0.3_eV_of_the_conduction_band_bottom_percent": {"Ba 5d": 94, "Bi 6p": 2, "I 5p": 1, "the rest": 4}, "shares_of_the_highest_filled_state_percent": {"Bi 6p": 93, "I 5p": 2, "the rest": 5}, "shares_of_the_lowest_empty_state_percent": {"Ba 5d": 97, "the rest": 3}}, "ground_state": {"method": "r²SCAN+rVV10", "program": "our DFT code", "energy_above_hull_meV_per_atom": 22, "magnetic_order": "none"}, "notes_on_the_results": {"notes": ["The highest energy at which Ba 5p holds most of the states is −13.78 eV, with no empty range between that and the next filled states."]}, "run_times": {"this_property": ["Our DFT code, r²SCAN+rVV10 single point with density of states, 2 runs (7 atoms, 4×4×4 k-mesh, 8×8×8 k-mesh for the density of states): 12 to 13 s each on 16 vCPUs (AMD EPYC).", "Of these, the runs added for the analysis of the shells (methods run: r²SCAN+rVV10) used 3.2 vCPU-minutes.", "Of these, the runs added for the analysis of the band edges (methods run: r²SCAN+rVV10) used 3.5 vCPU-minutes.", "A calculation may also rest on runs that weren't added for it."]}}